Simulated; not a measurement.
{"formula": "BiAsO3", "space_group": "P2_1/c", "property": "electric field gradients and quadrupole couplings", "method": {"name": "r²SCAN+rVV10", "program": "dft", "known_error": "In our tests on 74 crystals, 83 quadrupole couplings of various elements lay typically 10% from the measured ones, and within 25% four times in five, though small ones can be far off."}, "notes": ["The gradients are for atoms at rest. Vzz is the tensor's principal value of largest size. A coupling is the size of eQVzz/h, for the isotope's tabulated quadrupole moment Q (Stone, IAEA, INDC(NDS)-0833, 2021, and for Bi arXiv:2503.19488). A site's number counts its element's sites in the structure's order. The gradients are calculated with harder PAW data than usual, which can change the gradients at elements other than Bi by about a tenth.", "Spin–orbit coupling is left out, which can move the gradients at and beside Bi. In our tests it moved some heavy elements' by next to nothing, and Bi's in Bi₂Se₃ by over half.", "The remaining notes are on the crystal's structure and ground state.", "Without spin–orbit coupling, a wide gap in r²SCAN+rVV10 of an oxide of Bi is typically within about 10% of the measured edge of absorption.", "With spin–orbit coupling a gap in r²SCAN+rVV10 is usually too narrow, so it needn't be nearer the real one than the gap without."], "caution": "Some of these results are doubtful; see the notes after them.", "structure": {"cell": {"a": 4.479, "b": 12.333, "c": 6.717, "beta": 126.4}, "sites": [["Bi", "4e", 0.195, 0.1465, 0.1725], ["As", "4e", 0.2698, 0.0793, 0.727], ["O", "4e", 0.0474, 0.5736, 0.6963], ["O", "4e", 0.0908, 0.1907, 0.5185], ["O", "4e", 0.3999, 0.6504, 0.494]], "relaxed_in": "r²SCAN+rVV10", "starting_structure": "a calculated one from the Alexandria database"}, "values": {"sites": {"Bi": {"Vzz_1e21_V_per_m2": -44.6, "asymmetry": 0.33, "Vzz_axis": "at 49° to its shortest bond (to O)", "isotope": "209Bi", "quadrupole_coupling_size_MHz": 455, "highest_NQR_line_MHz": 75.2}, "As": {"Vzz_1e21_V_per_m2": -26.9, "asymmetry": 0.12, "isotope": "75As", "quadrupole_coupling_size_MHz": 202, "highest_NQR_line_MHz": 101}, "O1": {"Vzz_1e21_V_per_m2": 8.34, "asymmetry": 0.62, "isotope": "17O", "quadrupole_coupling_size_MHz": 5.16, "highest_NQR_line_MHz": 1.45}, "O2": {"Vzz_1e21_V_per_m2": 8.98, "asymmetry": 0.7, "isotope": "17O", "quadrupole_coupling_size_MHz": 5.56, "highest_NQR_line_MHz": 1.54}, "O3": {"Vzz_1e21_V_per_m2": 8.37, "asymmetry": 0.8, "isotope": "17O", "quadrupole_coupling_size_MHz": 5.18, "highest_NQR_line_MHz": 1.42}}}, "ground_state": {"method": "r²SCAN+rVV10", "program": "dft", "energy_above_hull_meV_per_atom": 0, "magnetic_order": "none"}, "notes_on_the_results": {"notes": ["By Löwdin's projections, Bi's p orbital along the axis of Vzz holds 0.63 electrons, and the two across it 0.50 each on average. These counts move charge from anions to cations, so they compare only between sites with like neighbours, and to about 0.03 electron. In our tests an imbalance of under 0.2 electron followed the gradient poorly.", "Where the asymmetry is near 1, Vzz's sign and axis say little."]}, "run_times": {"this_property": ["r²SCAN+rVV10 single point with electric field gradients (20 atoms, 120 k-points, 800 eV cutoff): 36 s on 16 vCPUs (AMD EPYC).", "r²SCAN+rVV10 single point (20 atoms, 120 k-points): 15 s on 16 vCPUs (AMD EPYC).", "Together these used 14 vCPU-minutes."]}}